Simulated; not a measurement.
{"formula": "NaI3O8", "space_group": "P-4", "property": "dielectric response", "method": {"name": "r²SCAN perturbation theory, at 0 K", "program": "dft", "known_error": "In our tests against measurements, in r²SCAN, electronic permittivities of main-group and closed-shell compounds were typically 4% too high (65 crystals), and static ones under 20 were 4% off (85, mostly measured at room temperature)."}, "notes": ["The indices and the reflectance, at normal incidence, hold well below the gap and above the vibrations, and the polarisability is by Clausius and Mossotti's relation. A single permittivity is a mean over directions, and the single index and the reflectance follow from the mean electronic permittivity. The principal indices are listed lowest first, and the birefringence is their spread.", "Tensors have x along a and y in the plane of a and b, and a Born tensor is that of the atom at its site's listed position, with a row for each direction of the field. An element's sites are numbered in the structure's order.", "The listed frequencies are harmonic, at Γ and transverse, with each degenerate set given once. Stability away from Γ wasn't calculated.", "The static permittivity is for a cell that keeps its shape, so it leaves out any part from a piezoelectric strain.", "The values leave out spin–orbit coupling.", "The remaining notes are on the crystal's structure and ground state.", "The gap in r²SCAN is typically 20 to 30% too narrow, by our tests."], "values": {"static_permittivity": 14.1, "electronic_permittivity": 3.75, "ionic_permittivity": 10.4, "refractive_index": 1.94, "principal_refractive_indices": [1.821, 1.992, 1.992], "birefringence": 0.172, "reflectance_below_the_gap": 0.102, "electronic_polarisability_Å3_per_formula_unit": 21.9, "static_permittivity_tensor": [[17.6, 0, 0], [0, 17.6, 0], [0, 0, 7.11]], "electronic_permittivity_tensor": [[3.97, 0, 0], [0, 3.97, 0], [0, 0, 3.31]], "born_charges_e": [{"site": "Na1", "mean": 1.18, "tensor": [[1.16, 0.12, 0], [-0.12, 1.16, 0], [0, 0, 1.23]]}, {"site": "Na2", "mean": 1.26, "tensor": [[1.32, -0.2, 0], [0.2, 1.32, 0], [0, 0, 1.14]]}, {"site": "I1", "mean": 4.61, "tensor": [[4.65, 1.8, 0], [0.15, 5.71, 0], [0, 0, 3.46]]}, {"site": "I2", "mean": 4.11, "tensor": [[3.77, -1.72, 1.63], [-0.7, 5.27, -0.82], [0.67, -0.07, 3.3]]}, {"site": "O1", "mean": -1.55, "tensor": [[-2.64, 0.08, -0.21], [0.03, -0.99, 0.09], [-0.6, -0.08, -1.03]]}, {"site": "O2", "mean": -2.04, "tensor": [[-2.13, -1.03, -1.39], [-1.57, -2.68, -1.38], [-0.49, -0.05, -1.32]]}, {"site": "O3", "mean": -1.87, "tensor": [[-1.8, 0.16, -1.18], [0.49, -2.12, 0.86], [-0.52, 0.47, -1.7]]}, {"site": "O4", "mean": -1.56, "tensor": [[-1.15, 0.08, -0.06], [0.11, -1.95, -0.97], [0.21, -0.62, -1.57]]}], "infrared_active_frequencies_cm-1": [45, 56, 75, 89, 90, 116, 125, 131, 143, 144, 161, 180, 181, 190, 200, 211, 235, 257, 272, 317, 324, 344, 352, 369, 379, 484, 497, 531, 629, 724, 737, 780, 781, 823, 828], "permittivity_that_each_adds": [2.61, 0.07, 0.11, 0.32, 0.13, 1.4, 0.28, 0.03, 0.01, 0.05, 0.01, 0.41, 0.14, 0.62, 0.0, 0.46, 1.51, 0.14, 0.03, 0.15, 0.05, 0.14, 0.07, 0.08, 0.28, 0.72, 0.06, 0.08, 0.02, 0.04, 0.1, 0.01, 0.2, 0.01, 0.0], "other_optical_frequencies_cm-1": [57, 88, 104, 131, 179, 191, 253, 274, 282, 353, 377, 518, 579, 743, 790, 822], "highest_polar_longitudinal_frequency_cm-1": 833}, "structure": {"cell": {"a": 8.15, "c": 5.766}, "sites": [["Na", "1a", 0, 0, 0], ["Na", "1c", 0.5, 0.5, 0], ["I", "2g", 0, 0.5, 0.1059], ["I", "4h", 0.23, 0.2482, 0.613], ["O", "4h", 0.0133, 0.2257, 0.6583], ["O", "4h", 0.0891, 0.7343, 0.1412], ["O", "4h", 0.1675, 0.4472, 0.3017], ["O", "4h", 0.2682, 0.4272, 0.7873]], "relaxed_in": "r²SCAN", "starting_structure": "a calculated one from the Materials Project"}, "ground_state": {"method": "r²SCAN", "program": "dft", "energy_above_hull_meV_per_atom": 0, "magnetic_order": "none"}, "notes_on_the_results": {"notes": ["Of the 10.4 that the ions add to the mean permittivity, 2.61 comes from the vibration at 45 cm⁻¹ (kinetic energy 59% I and 39% O), 1.51 from that at 235 cm⁻¹ (75% O and 18% I) and 1.40 from that at 116 cm⁻¹ (53% O, 33% I and 14% Na). The polar vibrations' mean frequency, weighted by what each adds and taken over inverse squares, is 81 cm⁻¹.", "The lowest optical vibration's kinetic energy is 59% I and 39% O, and the highest one's 91% O."]}, "run_times": {"this_property": ["r²SCAN DFPT Γ-point phonons, permittivity and Born charges with their ground state (24 atoms, 24 k-points, 96-point k-mesh for the field's response in a reduced basis): 22 min on 16 vCPUs (Intel Xeon)."]}}